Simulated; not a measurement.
{"material": "amorphous Si₄O₅N₂", "defect": "Ni in place of Si", "method": "These results are calculated by density functional theory, in the hybrid HSE06 unless a key names another functional. The film is modelled by 6 periodic cells, with no surface, which were chosen from 32 for a low energy, a wide gap and few dangling bonds. First learned NEP potentials quenched them from the melt at about 4 K/ps and a chosen density, with springs against gas molecules, and the learned PET-MAD-S 1.6 annealed those. r²SCAN then aged each by keeping whichever of over 100 local disturbances lowered it, and r²SCAN+rVV10 relaxed it to zero stress. Plain r²SCAN then relaxed its atoms once more. Each site is a random Si atom of a cell. The film only relaxes about the defect, and isn't melted or annealed with it, so an impurity that was there during growth may be bonded otherwise. Our plane-wave PAW DFT code relaxed each charge at fixed volume and spin, first in r²SCAN (500 eV) from distorted starts and from the neighbouring charges' structures, and then in HSE06 (450 eV) from the best of those, at the k-point (¼, ¼, ¼), with Γ too for the band edges. Spin–orbit coupling and zero-point motion are left out. Charged cells have Kumagai and Oba's correction, and vertical levels that of Gake et al., both in our own code, with the film's dielectric constants from perturbation theory in r²SCAN, at Γ in one to three of its cells.", "known_error": "In our tests, mostly on vacancies, H and main-group guests in oxides and nitrides, a site's thermodynamic level in HSE06 moved by 0.05 eV in VASP at the same structures (root mean square), by 0.2 in a cell four times as large, and by 0.2 with 60% more starts, which moved a mean of six sites by 0.1. Most hardly moved, and a few by 1 eV or more. Those starts moved HSE06's vertical levels by 0.4 eV, and formation energies in both HSE06 and r²SCAN by 0.2, apart from two sites in Si₃N₄. Where we compared them, HSE06's gaps of such cells lay from about 1.5 eV under measured ones (SiO₂ and AlN) to about 1 over (Nb₂O₅), so whether a level near an edge is in a real film's gap isn't settled.", "check_against_measurements": "We found no measured level of an identified defect in an amorphous nitride. In HSE06, eleven vertical levels in amorphous oxides were 0.9 eV from measured absorption, photoemission and detrapping energies (root mean square), which misses our bar of 0.6, though an absorption also has the attraction that these leave out. The error in a change was 1.2 eV, against 2.1 for predicting none. HSE06's thermodynamic levels in two silicate glasses failed against redox potentials in melts: under 80% of pairs were in order, and changes were worse than predicting none. A melt compensates each charge and these cells don't, and the errors follow the defect's charge, by about 1 eV for each unit.", "warnings": ["Some of these results are doubtful; see the notes after them."], "definitions": "A level is the Fermi level at which two relaxed charges are equal in energy, whatever barrier lies between them. A vertical level keeps the atoms of its first charge, and has no attraction between electron and hole. Each method's edges are its own highest filled and lowest empty levels of the same cell with nothing added. They can be tail states, and they and the film's own traps can lie on the miscoordinated atoms that a fast quench leaves. U is the level at which a charge gains an electron less that at which it loses one. It is given only at sites where every carrier is on or beside the defect, and the spin on the Ni changes in both steps with no bond between anions made or broken, so its mean needn't be the difference of the mean levels. A carrier counts as spread if under about half of it lies in a sphere of 15 atoms' volume. So small a cell can't hold a shallow, hydrogen-like state. A state with no unpaired electron is spin-restricted. Each method has its own state of each charge, which is the lowest that it found, except that one with a spread carrier has to be 0.7 eV lower to count, and one with a carrier trapped elsewhere 0.5 eV. Charges that weren't tried can be lower, as the film itself can trap further carriers. A bond is any contact within 0.45 Å of the covalent radii's sum that no third atom bridges at over 80°. Formation energies have the Fermi level at the method's own valence edge, and exchange atoms with fcc Ni and Si. They leave out what the glass itself gained, where undoing the defect shows a gain. If the Ni held all the change, its formal valence would be the charge plus 4. An atom's spin or share is that in its Voronoi cell.", "charges_tried": ["+1", "0", "−1", "−2"], "charges_left_out_as_too_large_for_the_cell": ["−3"], "site": "6 of 6", "place_angstrom": [9.18, 7.32, 6.36], "bonds_of_the_Si_that_was_there_in_r2scan": "O at 1.61, O at 1.61, O at 1.62, O at 1.62 Å", "the_host_cells_atoms_by_number_of_bonds_in_r2scan": {"N": {"2": 1, "3": 19}, "O": {"2": 50}, "Si": {"3": 1, "4": 39}}, "structure_before_relaxing_made_from_the_r2scan_host": {"lattice_angstrom": [[11.639, 0.125, -0.219], [0.125, 11.409, -0.137], [-0.219, -0.137, 11.221]], "positions_angstrom": {"N1": [8.12, 10.41, 4.03], "N2": [9.36, 0.56, 6.52], "N3": [5.11, 6.68, 9.82], "N4": [4.92, 9.62, 1.82], "N5": [10.39, 4.58, 4.05], "N6": [7.69, 3.04, 0.42], "N7": [8.94, 5.2, 1.93], "N8": [-0.1, 7.8, 9.24], "N9": [3.77, 2.01, 8.81], "N10": [6.03, 2.82, 7.15], "N11": [2.62, 10.43, 1.35], "N12": [6.72, 1.04, 2.52], "N13": [0.15, 7.5, 0.45], "N14": [10.82, 1.34, 8.37], "N15": [5.14, 2.8, 1.83], "N16": [5.77, 8.65, 4.25], "N17": [9.09, 8.79, 10.3], "N18": [6.52, 9.17, 8.76], "N19": [7.24, 10.09, 6.27], "N20": [10.32, 3.21, 6.05], "O21": [1.63, 0.79, 9.92], "O22": [9.0, 10.52, 8.47], "O23": [10.14, 2.74, 1.54], "O24": [1.78, 6.83, 2.58], "O25": [3.99, 0.15, 11.02], "O26": [11.39, 1.98, 3.76], "O27": [6.8, 8.66, 0.02], "O28": [10.94, 6.97, 2.81], "O29": [6.47, 1.94, 9.36], "O30": [1.51, 8.33, 7.02], "O31": [6.81, 4.61, 9.1], "O32": [7.72, 3.83, 5.15], "O33": [6.71, 7.11, 2.31], "O34": [9.65, 4.24, 10.77], "O35": [1.25, 3.5, 5.06], "O36": [3.26, 4.7, 9.05], "O37": [4.26, 7.05, 2.67], "O38": [3.21, 3.71, 6.64], "O39": [8.88, 7.87, 1.41], "O40": [0.13, 2.66, 10.81], "O41": [3.54, 6.96, 7.78], "O42": [3.2, 2.75, 0.05], "O43": [8.24, 10.43, 1.23], "O44": [1.72, 5.82, 6.23], "O45": [9.09, 5.71, 6.29], "O46": [4.17, 9.08, 10.32], "O47": [1.31, 2.94, 8.44], "O48": [11.62, 4.85, 1.42], "O49": [5.34, 0.11, 7.84], "O50": [7.44, 6.06, 0.03], "O51": [4.67, 9.39, 6.62], "O52": [8.29, 7.85, 5.11], "O53": [3.16, 5.06, 4.18], "O54": [0.12, 10.09, -0.1], "O55": [5.31, 2.63, 4.48], "O56": [4.01, 0.62, 3.23], "O57": [0.45, 9.22, 2.4], "O58": [0.14, 0.42, 1.9], "O59": [3.25, 4.86, 1.61], "O60": [8.62, 7.87, 7.78], "O61": [3.39, 7.6, 5.29], "O62": [9.38, 0.69, 2.84], "O63": [10.71, 7.83, 6.32], "O64": [7.2, 1.27, 5.3], "O65": [5.22, 4.52, -0.13], "O66": [11.38, 10.12, 7.49], "O67": [0.38, 5.12, 10.25], "O68": [3.37, 9.87, 4.19], "O69": [2.34, 6.84, 10.17], "O70": [8.63, 2.96, 8.0], "Si71": [11.46, 4.39, -0.17], "Si72": [0.51, 1.89, 9.44], "Si73": [4.17, 3.78, 0.84], "Si74": [3.1, 5.95, 2.8], "Si75": [10.68, 1.49, 2.4], "Si76": [2.38, 4.53, 5.5], "Si77": [6.56, 2.73, 5.54], "Si78": [10.83, 8.68, 10.42], "Si79": [4.06, 10.2, 0.36], "Si80": [3.13, 1.33, 10.28], "Si81": [7.97, 6.51, 1.48], "Si82": [9.78, 2.12, 7.2], "Si83": [5.96, 10.03, 7.37], "Si84": [7.32, 9.12, 4.83], "Si85": [7.12, 3.17, 8.47], "Si86": [9.25, 4.4, 5.37], "Si87": [10.52, 5.41, 2.57], "Si88": [3.54, 6.28, 9.24], "Si89": [11.34, 3.29, 4.67], "Si90": [5.46, 8.11, 2.62], "Si91": [0.43, 7.6, 2.13], "Si92": [8.14, 11.36, 5.52], "Si93": [6.05, 5.34, 10.33], "Si94": [9.06, 3.79, 0.85], "Si95": [4.32, 8.9, 5.12], "Si96": [8.29, 9.09, 8.79], "Si97": [2.52, 7.18, 6.57], "Si98": [2.87, 3.36, 8.21], "Si99": [8.32, 9.03, 0.45], "Si100": [0.73, 6.69, 10.3], "Si101": [0.03, 8.41, 7.64], "Si102": [8.13, 11.3, 2.59], "Si103": [0.88, 10.41, 1.33], "Si104": [5.59, 8.34, 9.97], "Si105": [10.26, 11.23, 7.73], "Si106": [6.69, 2.3, 1.39], "Si107": [5.2, 1.7, 3.16], "Si108": [5.31, 1.65, 8.22], "Si109": [3.7, 10.49, 2.74], "Ni110": [9.18, 7.32, 6.36]}}, "gap_in_hse06_ev": 5.7, "gap_in_r2scan_ev": 4.69, "levels": [{"charges": "+1/0", "above_valence_edge_in_hse06_ev": 0.43, "below_conduction_edge_in_hse06_ev": 5.27, "above_valence_edge_in_r2scan_ev": -0.22, "notes_on_hse06": ["Here a carrier lies mainly on the film's atoms beyond the defect's first neighbours at charge +1, in a trap that the film has anyway or that the defect made."]}, {"charges": "0/−1", "above_valence_edge_in_hse06_ev": 0.49, "below_conduction_edge_in_hse06_ev": 5.21, "above_valence_edge_in_r2scan_ev": 0.45}, {"charges": "−1/−2", "above_valence_edge_in_hse06_ev": 3.69, "below_conduction_edge_in_hse06_ev": 2.01, "above_valence_edge_in_r2scan_ev": 3.34}], "vertical_levels": [{"from_charge": "0", "to_charge": "−1", "above_valence_edge_in_hse06_ev": 1.56, "below_conduction_edge_in_hse06_ev": 4.14}, {"from_charge": "−1", "to_charge": "−2", "above_valence_edge_in_hse06_ev": 4.81, "below_conduction_edge_in_hse06_ev": 0.89}, {"from_charge": "−2", "to_charge": "−1", "above_valence_edge_in_hse06_ev": 2.57, "below_conduction_edge_in_hse06_ev": 3.13}], "u_by_charge_in_hse06_ev": {"−1": 3.2}, "states_in_hse06": [{"charge": "+1", "unpaired_electrons": 5, "carriers": "some trapped elsewhere in the film", "lowest_of_the_charges_tried_at_fermi_levels": "below 0.43 eV", "formation_energy_in_r2scan_ev": 9.11, "correction_included_in_hse06_ev": 0.35, "bonds_of_the_added_Ni": "O at 1.77, O at 1.78, O at 1.81, O at 1.86 Å", "atoms_with_most_spin": [{"atom": "Ni110", "spin": 2.19}, {"atom": "N7", "spin": 0.59, "from_the_added_atom_angstrom": 4.8, "bonds": "Si at 1.75, Si at 1.78, Si at 1.84 Å"}, {"atom": "N19", "spin": 0.55, "from_the_added_atom_angstrom": 3.3, "bonds": "Si at 1.76, Si at 1.80, Si at 1.80 Å"}, {"atom": "O60", "spin": 0.38, "from_the_added_atom_angstrom": 1.9, "bonds": "Si at 1.60, Ni at 1.86 Å"}], "other_minima": [{"uncorrected_energy_over_this_in_hse06_ev": 0.0, "unpaired_electrons": 3}, {"uncorrected_energy_over_this_in_hse06_ev": 0.06, "unpaired_electrons": 5}, {"uncorrected_energy_over_this_in_hse06_ev": 0.08, "unpaired_electrons": 1}, {"uncorrected_energy_over_this_in_hse06_ev": 0.09, "unpaired_electrons": 3}, {"uncorrected_energy_over_this_in_hse06_ev": 0.33, "unpaired_electrons": 1}], "unpaired_electrons_tried_in_either_method": [1, 3, 5], "starts": {"HSE06": 10, "r²SCAN": 23}, "largest_force_ev_per_angstrom": 0.023, "relaxed_positions_of_atoms_that_moved_over_0.15_angstrom": {"N5": [10.23, 4.59, 4.0], "O22": [8.92, 10.8, 8.67], "O30": [1.63, 8.45, 7.19], "O32": [7.65, 3.71, 5.05], "O35": [1.09, 3.75, 4.99], "O45": [8.9, 5.58, 6.39], "O52": [8.27, 7.79, 4.76], "O60": [8.71, 8.43, 7.53], "O63": [10.99, 7.79, 6.25], "O64": [7.1, 1.19, 5.44], "O66": [11.28, 10.1, 7.63], "Si96": [8.31, 9.29, 8.82], "Ni110": [9.29, 7.3, 6.17]}}, {"charge": "0", "unpaired_electrons": 2, "carriers": "on or beside the defect", "lowest_of_the_charges_tried_at_fermi_levels": "above 0.43 eV and below 0.49 eV", "formation_energy_in_r2scan_ev": 8.89, "bonds_of_the_added_Ni": "O at 1.75, O at 1.76, O at 1.80, O at 1.81 Å", "atoms_with_most_spin": [{"atom": "Ni110", "spin": 2.03}, {"atom": "O63", "spin": -0.49, "from_the_added_atom_angstrom": 1.8, "bonds": "Si at 1.66, Ni at 1.81 Å"}, {"atom": "O52", "spin": 0.26, "from_the_added_atom_angstrom": 1.8, "bonds": "Si at 1.61, Ni at 1.76 Å"}, {"atom": "O45", "spin": 0.25, "from_the_added_atom_angstrom": 1.7, "bonds": "Si at 1.60, Ni at 1.75 Å"}], "other_minima": [{"uncorrected_energy_over_this_in_hse06_ev": -0.32, "unpaired_electrons": 4, "carriers": "some trapped elsewhere in the film"}, {"uncorrected_energy_over_this_in_hse06_ev": -0.28, "unpaired_electrons": 2, "carriers": "some trapped elsewhere in the film"}, {"uncorrected_energy_over_this_in_hse06_ev": 0.55, "unpaired_electrons": 0}], "unpaired_electrons_tried_in_either_method": [0, 2, 4], "starts": {"HSE06": 5, "r²SCAN": 23}, "largest_force_ev_per_angstrom": 0.028, "relaxed_positions_of_atoms_that_moved_over_0.15_angstrom": {"O22": [8.93, 10.68, 8.6], "O32": [7.71, 3.67, 5.03], "O41": [3.45, 7.06, 7.87], "O45": [8.89, 5.5, 6.35], "O52": [8.18, 7.77, 4.82], "O60": [8.99, 8.06, 7.83], "O64": [7.11, 1.17, 5.37], "O66": [11.32, 10.12, 7.64], "Ni110": [9.09, 7.24, 6.23]}}, {"charge": "−1", "unpaired_electrons": 3, "carriers": "on or beside the defect", "lowest_of_the_charges_tried_at_fermi_levels": "above 0.49 eV and below 3.69 eV", "formation_energy_in_r2scan_ev": 9.34, "correction_included_in_hse06_ev": 0.32, "bonds_of_the_added_Ni": "O at 1.79, O at 1.79, O at 1.81, O at 1.82 Å", "atoms_with_most_spin": [{"atom": "Ni110", "spin": 2.2}, {"atom": "O63", "spin": 0.21, "from_the_added_atom_angstrom": 1.8, "bonds": "Si at 1.60, Ni at 1.79 Å"}, {"atom": "O45", "spin": 0.18, "from_the_added_atom_angstrom": 1.8, "bonds": "Si at 1.58, Ni at 1.79 Å"}, {"atom": "O52", "spin": 0.18, "from_the_added_atom_angstrom": 1.8, "bonds": "Si at 1.59, Ni at 1.81 Å"}], "unpaired_electrons_tried_in_either_method": [1, 3], "starts": {"HSE06": 1, "r²SCAN": 16}, "largest_force_ev_per_angstrom": 0.026, "relaxed_positions_of_atoms_that_moved_over_0.15_angstrom": {"O22": [8.94, 10.64, 8.58], "O30": [1.6, 8.4, 7.19], "O32": [7.71, 3.66, 5.02], "O45": [8.92, 5.5, 6.36], "O52": [8.21, 7.76, 4.83], "O60": [8.82, 8.0, 7.85], "O63": [10.95, 7.77, 6.23], "O64": [7.09, 1.17, 5.37]}}, {"charge": "−2", "unpaired_electrons": 2, "carriers": "on or beside the defect", "lowest_of_the_charges_tried_at_fermi_levels": "above 3.69 eV", "formation_energy_in_r2scan_ev": 12.68, "correction_included_in_hse06_ev": 1.36, "bonds_of_the_added_Ni": "O at 1.87, O at 1.90, O at 1.92, O at 1.92 Å", "atoms_with_most_spin": [{"atom": "Ni110", "spin": 1.78}], "unpaired_electrons_tried_in_either_method": [0, 2], "starts": {"HSE06": 1, "r²SCAN": 14}, "largest_force_ev_per_angstrom": 0.031, "relaxed_positions_of_atoms_that_moved_over_0.15_angstrom": {"N19": [7.28, 9.94, 6.23], "O22": [8.95, 10.69, 8.64], "O30": [1.71, 8.45, 7.35], "O32": [7.72, 3.55, 4.96], "O33": [6.58, 7.08, 2.2], "O41": [3.68, 6.9, 7.76], "O45": [8.77, 5.5, 6.3], "O52": [8.11, 7.67, 4.65], "O60": [9.01, 8.13, 7.77], "O63": [11.15, 7.78, 6.21], "O64": [7.03, 1.09, 5.4], "Ni110": [9.35, 7.3, 6.08]}}], "notes_on_the_results": {"warnings": ["HSE06 often shares a hole between two O in silica, as at five of our six sites of Al there, where spin resonance finds it on one."]}}